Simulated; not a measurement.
{"formula": "SrCaSiO4", "space_group": "P2_1/m", "property": "spin–orbit splittings at the band edges", "method": {"name": "r²SCAN with spin–orbit coupling", "program": "dft", "known_error": "In our tests on 11 semiconductors with no atom heavier than tellurium, r²SCAN's split-off energies were typically 5% under the measured ones (in Carrier and Wei, arXiv:cond-mat/0403409), while its gaps are usually too narrow, and its spin splittings have had only one test against measurement (Sakano et al., arXiv:1205.3005)."}, "notes": ["The bands, and so the gap, were made self-consistent with spin–orbit coupling, with no atom moved.", "The crystal has an inversion, which with time reversal keeps every level twofold, so no band's spins are split.", "The remaining notes are on the crystal's structure and ground state.", "The gap in r²SCAN is typically 20 to 30% too narrow, by our tests."], "values": {"r²SCAN_gap_without_the_coupling_eV": 5.36, "r²SCAN_gap_with_the_coupling_eV": 5.36, "valence_top_at": "Γ", "conduction_bottom_at": "Γ", "valence_spin_splitting_meV": 0, "valence_spin_splitting_coefficient_α_eV_Å": 0, "conduction_spin_splitting_meV": 0, "conduction_spin_splitting_coefficient_α_eV_Å": 0}, "structure": {"cell": {"a": 5.452, "b": 5.612, "c": 6.728, "beta": 108.6}, "sites": [["Sr", "2e", 0.2064, 0.25, 0.4281], ["Ca", "2e", 0.3057, 0.25, 0.9668], ["Si", "2e", 0.746, 0.25, 0.8111], ["O", "2e", 0.9177, 0.25, 0.0575], ["O", "2e", 0.9356, 0.25, 0.6655], ["O", "4f", 0.4523, 0.522, 0.2397]], "relaxed_in": "r²SCAN", "starting_structure": "a calculated one from the Alexandria database"}, "ground_state": {"method": "r²SCAN", "program": "dft", "energy_above_hull_meV_per_atom": 48, "magnetic_order": "none"}, "notes_on_the_results": {"notes": ["Without the coupling, neither edge is a threefold level that lies clear of the other bands, so no split-off energy is given.", "The remaining notes are on the crystal's structure and ground state.", "Another structure of this formula, one from the Materials Project in space group Pna2_1, lies 44 meV per atom below the crystal."]}, "run_times": {"this_property": ["r²SCAN+SOC single point with band energies (14 atoms, 48 k-points, with a search for the band edges over many further k-points): 9 s on 16 vCPUs (AMD EPYC)."]}}